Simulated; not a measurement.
{"series": "Knocking atoms off 4H-SiC(0001), with one H on each top Si atom, along the normal", "what_changes": "the kicked atoms", "about": "These values are gathered from the members' own records, and the series may have further members that aren't given here. A pair of members is compared in the methods that have both. The methods disagree on it if two put it in opposite orders, each by more than any stated margin, and it's otherwise too close to tell if one is within that margin. Signs are counted likewise. A percentage is null where the mean size is within the margin. Agreement between methods doesn't show that they're right.", "quantities": [{"quantity": "the least kick that takes it off, in eV", "methods_and_checks": ["Molecular dynamics in r²SCAN in VASP, on few k-points, with each threshold found to within 3%. Where surfaces are compared, each has one site, chosen for its few bonds to the host, and beside a foreign atom if any is. It needn't be the easiest site. A group's atoms all get the same velocity, and the threshold for a recoil of just one of them could be quite different. A sample was searched again in other functionals. Three thresholds in r²SCAN were checked against electron-beam damage. A threshold's largest part is the energy to free an atom, which was checked by 24 elements' cohesive energies, without zero-point or spin–orbit terms. In r²SCAN those are a mean of 0.36 eV (6%) off, and the differences between elements 0.51 eV (25%), of which 94% have the right sign. The three thresholds meet the marks that were set beforehand, and those differences miss theirs, of 20%. Neither check has a surface of this sort, so it's unchecked."], "members": [{"member": "C from atom 72, with 4 bonds to Si", "r²SCAN": 19.3, "PBEsol": 19.0, "RPBE": 18.0}, {"member": "H from atom 108, with 1 bond to Si", "r²SCAN": 3.97}, {"member": "SiH from atom 84, with 3 bonds to C", "r²SCAN": 12.9}]}, {"quantity": "the frozen removal energy, in eV", "methods_and_checks": ["In VASP, on few k-points. The energy to take the kicked atoms far away with every atom frozen, theirs and the slab's, as single points on the r²SCAN structure. The slab and the free atoms are each neutral, and each the lowest that a few starting spins led to. The other methods start from r²SCAN's electronic states, and only rVV10 has long-range dispersion. Nothing relaxes, so it's more than a desorption energy. It can't be measured."], "members": [{"member": "C from atom 72, with 4 bonds to Si", "r²SCAN": 13.23, "r²SCAN+rVV10": 13.32, "PBEsol": 13.35, "RPBE": 12.4, "HSE06": 13.4}, {"member": "H from atom 108, with 1 bond to Si", "r²SCAN": 3.94, "r²SCAN+rVV10": 3.96, "PBEsol": 3.92, "RPBE": 3.75, "HSE06": 3.9}, {"member": "SiH from atom 84, with 3 bonds to C", "r²SCAN": 10.27, "r²SCAN+rVV10": 10.5, "PBEsol": 10.71, "RPBE": 9.41, "HSE06": 10.54}], "agreement": {"margin": 0.1, "all methods": {"on_each_member's_sign": {"agree": 3, "disagree": 0}, "on_each_pair's_order": {"agree": 3, "disagree": 0}}, "r²SCAN+rVV10 against r²SCAN": {"on_each_member's_sign": {"agree": 3, "disagree": 0}, "on_each_pair's_order": {"agree": 3, "disagree": 0}, "mean_difference": 0.113, "mean_absolute_difference_as_percent_of_the_mean_size": 1.2, "mean_absolute_difference_in_changes_between_members_as_percent_of_their_mean_size": 2.3}, "PBEsol against r²SCAN": {"on_each_member's_sign": {"agree": 3, "disagree": 0}, "on_each_pair's_order": {"agree": 3, "disagree": 0}, "mean_difference": 0.18, "mean_absolute_difference_as_percent_of_the_mean_size": 2.1, "mean_absolute_difference_in_changes_between_members_as_percent_of_their_mean_size": 5.0}, "RPBE against r²SCAN": {"on_each_member's_sign": {"agree": 3, "disagree": 0}, "on_each_pair's_order": {"agree": 3, "disagree": 0}, "mean_difference": -0.627, "mean_absolute_difference_as_percent_of_the_mean_size": 6.9, "mean_absolute_difference_in_changes_between_members_as_percent_of_their_mean_size": 7.2}, "HSE06 against r²SCAN": {"on_each_member's_sign": {"agree": 3, "disagree": 0}, "on_each_pair's_order": {"agree": 3, "disagree": 0}, "mean_difference": 0.133, "mean_absolute_difference_as_percent_of_the_mean_size": 1.7, "mean_absolute_difference_in_changes_between_members_as_percent_of_their_mean_size": 3.3}}}]}